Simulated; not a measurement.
{"formula": "PbCrO(BO3)", "space_group": "Pnma", "property": "band gap", "method": {"name": "HSE06, without phonons or spin–orbit coupling, but for the values that name the coupling", "program": "dft", "known_error": "In our tests on 44 magnetic insulators of 3d metals, HSE06 missed the measured gap, mostly an edge of absorption, by 0.7 eV on average, and was usually too wide."}, "notes": ["HSE06's band edges were sought on its k-mesh, at points where the ground state's bands lie at or near their edges, and where its own levels pointed to a narrower gap. So a place that symmetry doesn't fix is usually taken from those bands, and is only rough.", "Excitations within a partly filled d shell can absorb light far below this gap.", "That is with the moments along c, and is only an estimate, since a magnet's band edges may be other states in the two methods.", "Coordinates of k are in the reciprocal axes of the conventional cell.", "The remaining notes are on the crystal's structure and ground state.", "r²SCAN+U can choose the wrong magnetic order, or give one to a crystal that really has none."], "structure": {"cell": {"a": 7.079, "b": 5.974, "c": 8.087}, "sites": [["Pb", "4c", 0.0698, 0.25, 0.3654], ["Cr", "4a", 0, 0, 0], ["B", "4c", 0.276, 0.25, 0.7652], ["O", "4c", 0.1688, 0.25, 0.9084], ["O", "4c", 0.3973, 0.25, 0.3772], ["O", "8d", 0.1695, 0.5501, 0.195]], "relaxed_in": "r²SCAN+U (U = 1 eV on Cr)", "starting_structure": "a measured one from the Crystallography Open Database"}, "values": {"band_gap_eV": 3.4, "gap_type": "indirect", "valence_top_at": "zone-boundary point k = (0, 0, 0.5)", "conduction_bottom_at": "near k = (0, 0.13, 0)", "least_direct_gap_eV": 3.58, "least_direct_gap_at": "near k = (0.04, 0.17, 0.21)", "band_gap_with_spin_orbit_eV": 3.21, "sizes_of_the_largest_moments_within_atomic_spheres_μB": {"Cr": 2.42}}, "ground_state": {"method": "r²SCAN+U", "program": "dft", "energy_above_hull_meV_per_atom": 0, "band_gap_eV": 2.46, "band_gap_with_spin_orbit_eV": 2.27, "magnetic_order": "antiferromagnetic"}, "notes_on_the_results": {"notes": ["The gap with spin–orbit coupling is HSE06's, less the 0.19 eV that the coupling takes from the gap in r²SCAN+U on this structure."]}, "run_times": {"this_property": ["HSE06 single point with band energies (28 atoms, 24 k-points, bands at 6 k-points, spin-polarised): 1.7 min on 16 vCPUs (AMD EPYC)."]}}